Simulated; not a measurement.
{"formula": "Zn8Se7S", "space_group": "F-43m", "property": "Seebeck coefficient against doping and temperature", "of": {"carriers": "electrons"}, "method": {"name": "Boltzmann equation at a constant relaxation time, on r²SCAN's bands with spin–orbit coupling", "program": "The DFT code and BoltzTraP2 26.3.1"}, "notes": ["BoltzTraP2 interpolated the bands from 38 k-points that symmetry leaves distinct, and misses further points near the edges by about 3 meV.", "Each mass is that of one parabolic band with as many electrons and the same conductivity or Seebeck coefficient.", "While one sign of carrier conducts, the coefficient depends on how the relaxation time changes with energy, and not on its length. The second set of values has scattering in proportion to the density of states, which in doped crystals missed measurements by more, nearly always falling short, and sometimes had the wrong sign.", "The highest power factor is sought among the dopings of 10¹⁷ to 10²¹ per cm³ that give the coefficient the carriers' own sign, and leave the Fermi level within 0.5 eV of the gap.", "Doping only moves the Fermi level in the static crystal's bands, which is crude at 10²¹ per cm³. Phonon drag and polarons are left out, and whether the crystal can be so doped or so heated isn't calculated.", "The remaining notes are on the crystal's structure and ground state.", "The gap in r²SCAN is typically 20 to 30% too narrow, by our tests."], "caution": "Some of these results are doubtful; see the notes after them.", "structure": {"cell": {"a": 11.264}, "sites": [["Zn", "16e", 0.1252, 0.1252, 0.1252], ["Zn", "16e", 0.6216, 0.6216, 0.6216], ["Se", "4a", 0, 0, 0], ["Se", "24g", 0.5006, 0.25, 0.25], ["S", "4b", 0.5, 0.5, 0.5]], "relaxed_in": "r²SCAN", "starting_structure": "an ordered model of a disordered alloy, made by putting other elements into a structure from the Materials Project or the Crystallography Open Database and relaxing it with the learned potential PET-OMat"}, "values": {"net_doping_per_cm3": [1e+18, 1e+19, 1e+20, 1e+21], "seebeck_coefficient_microvolt_per_K": {"300 K": [-242, -87, -23, null], "600 K": [-332, -153, -47, null], "900 K": [-388, -201, -70, null]}, "seebeck_coefficient_with_scattering_by_density_of_states_microvolt_per_K": {"300 K": [-193, -53, -6, null], "600 K": [-277, -104, -13, null], "900 K": [-328, -144, -23, null]}, "conductivity_over_relaxation_time_1e18_per_ohm_m_s": {"300 K": [0.19, 1.8, 13, null], "600 K": [0.18, 1.7, 13, null], "900 K": [0.17, 1.6, 12, null]}, "fermi_level_above_the_conduction_band_bottom_eV": {"300 K": [0.0, 0.11, 0.45, null], "600 K": [-0.07, 0.09, 0.44, null], "900 K": [-0.15, 0.05, 0.43, null]}, "conductivity_mass_in_electron_masses": {"300 K": [0.14, 0.16, 0.22, null], "600 K": [0.16, 0.16, 0.22, null], "900 K": [0.17, 0.17, 0.23, null]}, "seebeck_mass_in_electron_masses": {"300 K": [0.14, 0.14, 0.17, null], "600 K": [0.14, 0.15, 0.17, null], "900 K": [0.15, 0.15, 0.17, null]}, "highest_power_factor_over_relaxation_time_1e10_W_per_m_K2_s": {"300 K": 1.5, "600 K": 4.0, "900 K": 7.2}, "doping_at_that_power_factor_per_cm3": {"300 K": 4e+18, "600 K": 1e+19, "900 K": 3e+19}, "seebeck_coefficient_at_that_power_factor_microvolt_per_K": {"300 K": -135, "600 K": -135, "900 K": -138}, "gap_of_these_bands_eV": 1.8}, "ground_state": {"method": "r²SCAN", "program": "dft", "energy_above_hull_meV_per_atom": 5, "magnetic_order": "none"}, "notes_on_the_results": {"notes": ["The bands have a gap of 1.80 eV, against a gap of 1.91 eV without spin–orbit coupling.", "Within 0.3 eV of their bottom, the conduction bands have minima at Γ (one valley).", "A null Seebeck coefficient at one doping is where the Fermi level would lie over 0.5 eV beyond the gap, which wasn't calculated."], "on_the_method": {"known_error": "In our only tests with gaps over 1 eV in r²SCAN, on three oxides and TiCoSb, whose gaps reach 2.2 eV, it fell short of all 14 measured coefficients, typically by a third."}}, "run_times": {"this_property": ["r²SCAN+SOC single point with band energies, 3 runs (16 atoms, 3×3×3 k-mesh): from 18 s (bands at 10 k-points) to 32 s (bands at 32 k-points) on 16 vCPUs (AMD EPYC), summing to 72 s.", "r²SCAN+SOC single point with band energies (16 atoms, 3×3×3 k-mesh, bands at 2 k-points): 22 s on 4 vCPUs (AMD EPYC).", "BoltzTraP2, band interpolation and Boltzmann transport (16 atoms, 24 bands, 38 irreducible k-points): 7 s on 4 vCPUs (AMD EPYC).", "BoltzTraP2, band interpolation and search for valleys (16 atoms, 24 bands, 38 irreducible k-points): 7 s on 4 vCPUs (AMD EPYC).", "Together these used 22 vCPU-minutes."]}}